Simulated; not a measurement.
{"series": "the step the O vacancy + H₂ → 2 H on its cations, at the O vacancy of amorphous HfO₂ in a stack of amorphous HfO₂ on amorphous SiO₂, by its depth at interface 1, amorphous HfO₂ under amorphous SiO₂", "what_changes": "its depth, and with it the local bonds and strain, which differ from site to site", "about": "These values are gathered from the members' own records, and the series may have further members that aren't given here. A pair of members is compared in the methods that have both. The methods disagree on it if two put it in opposite orders, each by more than any stated margin, and it's otherwise too close to tell if one is within that margin. Signs are counted likewise. A percentage is null where the mean size is within the margin. Agreement between methods doesn't show that they're right.", "quantities": [{"quantity": "the barrier from the start, in eV", "methods_and_checks": ["Plane-wave PAW DFT, with waves that fade out about a cutoff of 510 eV and end at 561, the one k-point (¼, ¼, ¼) and 0.01 eV of Gaussian smearing. A learned potential proposed each route, and r²SCAN and HSE06 each relaxed its ends and its elastic band, unless a member's note says otherwise. The other hybrids are single points on HSE06's path, and the other functionals on r²SCAN's. Each member has its own lowest route, so the partner atoms can differ, as well as what the series changes. A route has a start and an end. Each is this route's own local minimum, with the reactants or the products side by side, and their lowest form can lie well under it. A site alone was relaxed once from the clean stack's structure, with no search for lower forms. Against 10 measured activation energies of H₂'s reaction with dangling bonds and of the H's loss, with zero-point terms, HSE06 was 0.35 eV off on average (16% of their size). That missed our marks, but beat predicting no change between like cases. The others' mean misses were: HISS 0.36 eV (17%), r²SCAN 0.39 eV (18%). At the Si and Ge of a channel, its barriers counted from H₂ in the gas were on average 0.33 eV too low (21%), and its energies to free an H atom 0.48 eV too high (18%). Some of the measured barriers count from H₂ dissolved in the oxide, which could move that first error by 0.1 eV (6%) either way. Those are all in Si, SiGe, SiC or SiO₂, and no other material's, passivant's or step's energy was checked."], "members": [{"member": "at a depth of 1.2 Å (O222, which was bonded to three Hf)", "note": "In HSE06 and r²SCAN the start's H₂ is stretched, so it is bound to the site and not free. In HSE06 an atom over 5 Å away moves by over 0.4 Å between the ends, so the energies may include a change in the stack itself.", "HSE06": 0.15, "HISS": 0.21, "r²SCAN": 0.09, "r²SCAN+rVV10": 0.09, "RPBE": 0.13}, {"member": "at a depth of 2.7 Å (O80, which was bonded to three Hf)", "note": "In HSE06 the program warned that an end may lie above its minimum, which would make the barrier from it too low. In HSE06 the path from the start has to climb at least 0.50 eV out of a well past the top, which is more than its barrier. So no rate is given that way. In HSE06 the path passes a well of at least 0.50 eV, so it is more than one step, and only one of its tops was climbed. In HSE06 the path dips at least 0.13 eV under its end on that side of the top, so the barrier from that dip is higher.", "HSE06": 0.2, "HISS": 0.22, "r²SCAN": 0.12, "r²SCAN+rVV10": 0.13, "RPBE": 0.19}, {"member": "at a depth of 5.5 Å (O189, which was bonded to three Hf)", "HSE06": 0.1, "HISS": 0.14, "r²SCAN": 0.07, "r²SCAN+rVV10": 0.07, "RPBE": 0.06}], "agreement": {"margin": 0.05, "all methods": {"on_each_member's_sign": {"agree": 3, "disagree": 0}, "on_each_pair's_order": {"agree": 0, "disagree": 0, "too_close_to_tell": 3}}, "HISS against HSE06": {"on_each_member's_sign": {"agree": 3, "disagree": 0}, "on_each_pair's_order": {"agree": 1, "disagree": 0, "too_close_to_tell": 2}, "mean_difference": 0.04, "mean_absolute_difference_as_percent_of_the_mean_size": 26.7, "mean_absolute_difference_in_changes_between_members_as_percent_of_their_mean_size": 40.0}, "r²SCAN against HSE06": {"on_each_member's_sign": {"agree": 3, "disagree": 0}, "on_each_pair's_order": {"agree": 0, "disagree": 0, "too_close_to_tell": 3}, "mean_difference": -0.0567, "mean_absolute_difference_as_percent_of_the_mean_size": 37.8, "mean_absolute_difference_in_changes_between_members_as_percent_of_their_mean_size": 50.0}, "r²SCAN+rVV10 against HSE06": {"on_each_member's_sign": {"agree": 3, "disagree": 0}, "on_each_pair's_order": {"agree": 1, "disagree": 0, "too_close_to_tell": 2}, "mean_difference": -0.0533, "mean_absolute_difference_as_percent_of_the_mean_size": 35.6, "mean_absolute_difference_in_changes_between_members_as_percent_of_their_mean_size": 40.0}, "RPBE against HSE06": {"on_each_member's_sign": {"agree": 3, "disagree": 0}, "on_each_pair's_order": {"agree": 1, "disagree": 0, "too_close_to_tell": 2}, "mean_difference": -0.0233, "mean_absolute_difference_as_percent_of_the_mean_size": 15.6, "mean_absolute_difference_in_changes_between_members_as_percent_of_their_mean_size": 30.0}}}, {"quantity": "the reverse barrier, in eV", "methods_and_checks": ["Plane-wave PAW DFT, with waves that fade out about a cutoff of 510 eV and end at 561, the one k-point (¼, ¼, ¼) and 0.01 eV of Gaussian smearing. A learned potential proposed each route, and r²SCAN and HSE06 each relaxed its ends and its elastic band, unless a member's note says otherwise. The other hybrids are single points on HSE06's path, and the other functionals on r²SCAN's. Each member has its own lowest route, so the partner atoms can differ, as well as what the series changes. A route has a start and an end. Each is this route's own local minimum, with the reactants or the products side by side, and their lowest form can lie well under it. A site alone was relaxed once from the clean stack's structure, with no search for lower forms. Against 10 measured activation energies of H₂'s reaction with dangling bonds and of the H's loss, with zero-point terms, HSE06 was 0.35 eV off on average (16% of their size). That missed our marks, but beat predicting no change between like cases. The others' mean misses were: HISS 0.36 eV (17%), r²SCAN 0.39 eV (18%). At the Si and Ge of a channel, its barriers counted from H₂ in the gas were on average 0.33 eV too low (21%), and its energies to free an H atom 0.48 eV too high (18%). Some of the measured barriers count from H₂ dissolved in the oxide, which could move that first error by 0.1 eV (6%) either way. Those are all in Si, SiGe, SiC or SiO₂, and no other material's, passivant's or step's energy was checked."], "members": [{"member": "at a depth of 1.2 Å (O222, which was bonded to three Hf)", "note": "In HSE06 and r²SCAN the start's H₂ is stretched, so it is bound to the site and not free. In HSE06 an atom over 5 Å away moves by over 0.4 Å between the ends, so the energies may include a change in the stack itself.", "HSE06": 1.99, "HISS": 2.17, "r²SCAN": 1.91, "r²SCAN+rVV10": 1.87, "RPBE": 1.77}, {"member": "at a depth of 2.7 Å (O80, which was bonded to three Hf)", "note": "In HSE06 the program warned that an end may lie above its minimum, which would make the barrier from it too low. In HSE06 the path from the start has to climb at least 0.50 eV out of a well past the top, which is more than its barrier. So no rate is given that way. In HSE06 the path passes a well of at least 0.50 eV, so it is more than one step, and only one of its tops was climbed. In HSE06 the path dips at least 0.13 eV under its end on that side of the top, so the barrier from that dip is higher.", "HSE06": 2.75, "HISS": 3.03, "r²SCAN": 2.63, "r²SCAN+rVV10": 2.63, "RPBE": 2.42}, {"member": "at a depth of 5.5 Å (O189, which was bonded to three Hf)", "HSE06": 2.29, "HISS": 2.43, "r²SCAN": 2.27, "r²SCAN+rVV10": 2.26, "RPBE": 2.09}], "agreement": {"margin": 0.05, "all methods": {"on_each_member's_sign": {"agree": 3, "disagree": 0}, "on_each_pair's_order": {"agree": 3, "disagree": 0}}, "HISS against HSE06": {"on_each_member's_sign": {"agree": 3, "disagree": 0}, "on_each_pair's_order": {"agree": 3, "disagree": 0}, "mean_difference": 0.2, "mean_absolute_difference_as_percent_of_the_mean_size": 8.5, "mean_absolute_difference_in_changes_between_members_as_percent_of_their_mean_size": 18.4}, "r²SCAN against HSE06": {"on_each_member's_sign": {"agree": 3, "disagree": 0}, "on_each_pair's_order": {"agree": 3, "disagree": 0}, "mean_difference": -0.0733, "mean_absolute_difference_as_percent_of_the_mean_size": 3.1, "mean_absolute_difference_in_changes_between_members_as_percent_of_their_mean_size": 13.2}, "r²SCAN+rVV10 against HSE06": {"on_each_member's_sign": {"agree": 3, "disagree": 0}, "on_each_pair's_order": {"agree": 3, "disagree": 0}, "mean_difference": -0.09, "mean_absolute_difference_as_percent_of_the_mean_size": 3.8, "mean_absolute_difference_in_changes_between_members_as_percent_of_their_mean_size": 11.8}, "RPBE against HSE06": {"on_each_member's_sign": {"agree": 3, "disagree": 0}, "on_each_pair's_order": {"agree": 3, "disagree": 0}, "mean_difference": -0.25, "mean_absolute_difference_as_percent_of_the_mean_size": 10.7, "mean_absolute_difference_in_changes_between_members_as_percent_of_their_mean_size": 17.1}}}, {"quantity": "the reaction energy, in eV", "methods_and_checks": ["Plane-wave PAW DFT, with waves that fade out about a cutoff of 510 eV and end at 561, the one k-point (¼, ¼, ¼) and 0.01 eV of Gaussian smearing. A learned potential proposed each route, and r²SCAN and HSE06 each relaxed its ends and its elastic band, unless a member's note says otherwise. The other hybrids are single points on HSE06's path, and the other functionals on r²SCAN's. Each member has its own lowest route, so the partner atoms can differ, as well as what the series changes. A route has a start and an end. Each is this route's own local minimum, with the reactants or the products side by side, and their lowest form can lie well under it. A site alone was relaxed once from the clean stack's structure, with no search for lower forms. Against 10 measured activation energies of H₂'s reaction with dangling bonds and of the H's loss, with zero-point terms, HSE06 was 0.35 eV off on average (16% of their size). That missed our marks, but beat predicting no change between like cases. The others' mean misses were: HISS 0.36 eV (17%), r²SCAN 0.39 eV (18%). At the Si and Ge of a channel, its barriers counted from H₂ in the gas were on average 0.33 eV too low (21%), and its energies to free an H atom 0.48 eV too high (18%). Some of the measured barriers count from H₂ dissolved in the oxide, which could move that first error by 0.1 eV (6%) either way. Those are all in Si, SiGe, SiC or SiO₂, and no other material's, passivant's or step's energy was checked."], "members": [{"member": "at a depth of 1.2 Å (O222, which was bonded to three Hf)", "note": "In HSE06 and r²SCAN the start's H₂ is stretched, so it is bound to the site and not free. In HSE06 an atom over 5 Å away moves by over 0.4 Å between the ends, so the energies may include a change in the stack itself.", "HSE06": -1.84, "HISS": -1.96, "r²SCAN": -1.81, "r²SCAN+rVV10": -1.78, "RPBE": -1.64}, {"member": "at a depth of 2.7 Å (O80, which was bonded to three Hf)", "note": "In HSE06 the program warned that an end may lie above its minimum, which would make the barrier from it too low. In HSE06 the path from the start has to climb at least 0.50 eV out of a well past the top, which is more than its barrier. So no rate is given that way. In HSE06 the path passes a well of at least 0.50 eV, so it is more than one step, and only one of its tops was climbed. In HSE06 the path dips at least 0.13 eV under its end on that side of the top, so the barrier from that dip is higher.", "HSE06": -2.55, "HISS": -2.81, "r²SCAN": -2.51, "r²SCAN+rVV10": -2.5, "RPBE": -2.24}, {"member": "at a depth of 5.5 Å (O189, which was bonded to three Hf)", "HSE06": -2.19, "HISS": -2.29, "r²SCAN": -2.19, "r²SCAN+rVV10": -2.19, "RPBE": -2.03}], "agreement": {"margin": 0.05, "all methods": {"on_each_member's_sign": {"agree": 3, "disagree": 0}, "on_each_pair's_order": {"agree": 3, "disagree": 0}}, "HISS against HSE06": {"on_each_member's_sign": {"agree": 3, "disagree": 0}, "on_each_pair's_order": {"agree": 3, "disagree": 0}, "mean_difference": -0.16, "mean_absolute_difference_as_percent_of_the_mean_size": 7.3, "mean_absolute_difference_in_changes_between_members_as_percent_of_their_mean_size": 22.5}, "r²SCAN against HSE06": {"on_each_member's_sign": {"agree": 3, "disagree": 0}, "on_each_pair's_order": {"agree": 3, "disagree": 0}, "mean_difference": 0.0233, "mean_absolute_difference_as_percent_of_the_mean_size": 1.1, "mean_absolute_difference_in_changes_between_members_as_percent_of_their_mean_size": 5.6}, "r²SCAN+rVV10 against HSE06": {"on_each_member's_sign": {"agree": 3, "disagree": 0}, "on_each_pair's_order": {"agree": 3, "disagree": 0}, "mean_difference": 0.0367, "mean_absolute_difference_as_percent_of_the_mean_size": 1.7, "mean_absolute_difference_in_changes_between_members_as_percent_of_their_mean_size": 8.5}, "RPBE against HSE06": {"on_each_member's_sign": {"agree": 3, "disagree": 0}, "on_each_pair's_order": {"agree": 3, "disagree": 0}, "mean_difference": 0.223, "mean_absolute_difference_as_percent_of_the_mean_size": 10.2, "mean_absolute_difference_in_changes_between_members_as_percent_of_their_mean_size": 21.1}}}, {"quantity": "the top's height over the separated reactants, with the site neutral, any molecule in the gas and any carrier at the band edge of amorphous HfO₂, in eV", "methods_and_checks": ["Plane-wave PAW DFT, with waves that fade out about a cutoff of 510 eV and end at 561, the one k-point (¼, ¼, ¼) and 0.01 eV of Gaussian smearing. A learned potential proposed each route, and r²SCAN and HSE06 each relaxed its ends and its elastic band, unless a member's note says otherwise. The other hybrids are single points on HSE06's path, and the other functionals on r²SCAN's. Each member has its own lowest route, so the partner atoms can differ, as well as what the series changes. A route has a start and an end. Each is this route's own local minimum, with the reactants or the products side by side, and their lowest form can lie well under it. A site alone was relaxed once from the clean stack's structure, with no search for lower forms. Against 10 measured activation energies of H₂'s reaction with dangling bonds and of the H's loss, with zero-point terms, HSE06 was 0.35 eV off on average (16% of their size). That missed our marks, but beat predicting no change between like cases. The others' mean misses were: HISS 0.36 eV (17%), r²SCAN 0.39 eV (18%). At the Si and Ge of a channel, its barriers counted from H₂ in the gas were on average 0.33 eV too low (21%), and its energies to free an H atom 0.48 eV too high (18%). Some of the measured barriers count from H₂ dissolved in the oxide, which could move that first error by 0.1 eV (6%) either way. Those are all in Si, SiGe, SiC or SiO₂, and no other material's, passivant's or step's energy was checked."], "members": [{"member": "at a depth of 1.2 Å (O222, which was bonded to three Hf)", "note": "In HSE06 and r²SCAN the start's H₂ is stretched, so it is bound to the site and not free. In HSE06 an atom over 5 Å away moves by over 0.4 Å between the ends, so the energies may include a change in the stack itself.", "HSE06": 0.75, "HISS": 0.8, "r²SCAN": 0.59, "r²SCAN+rVV10": 0.49, "RPBE": 1.02}, {"member": "at a depth of 5.5 Å (O189, which was bonded to three Hf)", "HSE06": 0.6, "HISS": 0.61, "r²SCAN": 0.48, "r²SCAN+rVV10": 0.35, "RPBE": 0.82}], "agreement": {"margin": 0.05, "all methods": {"on_each_member's_sign": {"agree": 2, "disagree": 0}, "on_each_pair's_order": {"agree": 1, "disagree": 0}}, "HISS against HSE06": {"on_each_member's_sign": {"agree": 2, "disagree": 0}, "on_each_pair's_order": {"agree": 1, "disagree": 0}, "mean_difference": 0.03, "mean_absolute_difference_as_percent_of_the_mean_size": 4.4, "mean_absolute_difference_in_changes_between_members_as_percent_of_their_mean_size": 26.7}, "r²SCAN against HSE06": {"on_each_member's_sign": {"agree": 2, "disagree": 0}, "on_each_pair's_order": {"agree": 1, "disagree": 0}, "mean_difference": -0.14, "mean_absolute_difference_as_percent_of_the_mean_size": 20.7, "mean_absolute_difference_in_changes_between_members_as_percent_of_their_mean_size": 26.7}, "r²SCAN+rVV10 against HSE06": {"on_each_member's_sign": {"agree": 2, "disagree": 0}, "on_each_pair's_order": {"agree": 1, "disagree": 0}, "mean_difference": -0.255, "mean_absolute_difference_as_percent_of_the_mean_size": 37.8, "mean_absolute_difference_in_changes_between_members_as_percent_of_their_mean_size": 6.7}, "RPBE against HSE06": {"on_each_member's_sign": {"agree": 2, "disagree": 0}, "on_each_pair's_order": {"agree": 1, "disagree": 0}, "mean_difference": 0.245, "mean_absolute_difference_as_percent_of_the_mean_size": 36.3, "mean_absolute_difference_in_changes_between_members_as_percent_of_their_mean_size": 33.3}}}]}